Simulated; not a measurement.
{"series": "decomposition of an adsorbed fragment, as the reaction changes (crystal: Si; face: (001)-2×1; cover of the other sites: none; site: the two atoms of one dimer; other atom's group: H)", "what_changes": "the reaction", "about": "These values are gathered from the members' own records, and the series may have further members that aren't given here. A pair of members is compared in the methods that have both. The methods disagree on it if two put it in opposite orders, each by more than any stated margin, and it's otherwise too close to tell if one is within that margin. Signs are counted likewise. A percentage is null where the mean size is within the margin. Agreement between methods doesn't show that they're right.", "quantities": [{"quantity": "the barrier from the lowest earlier minimum on the surface to the saddle, in eV"}, {"quantity": "the largest rise on the whole way from the reactants to the products, any desorption included, in eV"}, {"quantity": "the reaction energy, in eV", "methods_and_checks": ["Plane-wave PAW DFT on slabs in the DFT code, with no zero-point terms. A learned potential proposed the structures, r²SCAN+rVV10 converged them, and any other method is a single point on those. This sort of step missed our check against measurements. Against a barrier that we estimated from the measured lifetime of SiH₃ on Si(001) and an assumed prefactor, with zero-point terms added and the lowest of our mechanisms, r²SCAN+rVV10 was 0.34 eV too low (36% of its size). On the same structures the error was 0.34 eV (37%) in HSE06-D3(BJ), 0.53 eV (56%) in rev-vdW-DF2, 0.40 eV (43%) in RPBE. RPBE has no dispersion term, so can put a state that dispersion binds, as it does a large adsorbed molecule, far too high. The methods' agreement is therefore also counted without it."], "members": [{"member": "AsH₂* → AsH* + H*, at the two atoms of one dimer (Si–AsH₂ and Si–H)", "note": "Its own record lists a doubt. In one of its states a bare dimer is flat, and the methods disagree on what that costs.", "r²SCAN+rVV10": -0.9, "HSE06-D3(BJ)": -0.82, "rev-vdW-DF2": -0.81, "RPBE": -0.76}, {"member": "BH₂* → BH* + H*, at the two atoms of one dimer (Si–BH₂ and Si–H)", "note": "Its own record lists a doubt. In one of its states a bare dimer is flat, and the methods disagree on what that costs.", "r²SCAN+rVV10": -0.77, "HSE06-D3(BJ)": -0.69, "rev-vdW-DF2": -0.63, "RPBE": -0.64}, {"member": "CH₃* → CH₂* + H*, at the two atoms of one dimer (Si–CH₃ and Si–H)", "note": "Its own record lists a doubt. In one of its states a bare dimer is flat, and the methods disagree on what that costs.", "r²SCAN+rVV10": 0.33, "HSE06-D3(BJ)": 0.43, "rev-vdW-DF2": 0.56, "RPBE": 0.7}, {"member": "GeH₃* → GeH₂* + H*, at the two atoms of one dimer (Si–GeH₃ and Si–H)", "note": "Its own record lists a doubt.", "r²SCAN+rVV10": -1.05, "HSE06-D3(BJ)": -0.97, "rev-vdW-DF2": -0.94, "RPBE": -0.86}, {"member": "Ge₂H₅* → GeH₂* + GeH₃*, at the two atoms of one dimer (Si–Ge₂H₅ and Si–H)", "note": "Its own record lists a doubt.", "r²SCAN+rVV10": -0.78, "HSE06-D3(BJ)": -0.74, "rev-vdW-DF2": -0.69, "RPBE": -0.77}, {"member": "NH₂* → NH* + H*, at the two atoms of one dimer (Si–NH₂ and Si–H)", "note": "Its own record lists a doubt.", "r²SCAN+rVV10": -0.11, "HSE06-D3(BJ)": 0.0, "rev-vdW-DF2": -0.1, "RPBE": 0.1}, {"member": "OH* → O* + H*, at the two atoms of one dimer (Si–OH and Si–H)", "note": "Its own record lists a doubt.", "r²SCAN+rVV10": -0.67, "HSE06-D3(BJ)": -0.53, "rev-vdW-DF2": -0.65, "RPBE": -0.42}, {"member": "PHC(CH₃)₃* → PC(CH₃)₃* + H*, at the two atoms of one dimer (Si–PHC(CH₃)₃ and Si–H)", "note": "Its own record lists a doubt.", "r²SCAN+rVV10": -0.67, "HSE06-D3(BJ)": -0.57, "rev-vdW-DF2": -0.57, "RPBE": -0.74}, {"member": "PH₂* → PH* + H*, at the two atoms of one dimer (Si–PH₂ and Si–H)", "note": "Its own record lists a doubt. In one of its states a bare dimer is flat, and the methods disagree on what that costs.", "r²SCAN+rVV10": -0.64, "HSE06-D3(BJ)": -0.54, "rev-vdW-DF2": -0.54, "RPBE": -0.48}, {"member": "SH* → S* + H*, at the two atoms of one dimer (Si–SH and Si–H)", "note": "Its own record lists a doubt.", "r²SCAN+rVV10": -0.6, "HSE06-D3(BJ)": -0.47, "rev-vdW-DF2": -0.53, "RPBE": -0.44}, {"member": "SbH₂* → SbH* + H*, at the two atoms of one dimer (Si–SbH₂ and Si–H)", "note": "Its own record lists a doubt. In one of its states a bare dimer is flat, and the methods disagree on what that costs.", "r²SCAN+rVV10": -1.37, "HSE06-D3(BJ)": -1.31, "rev-vdW-DF2": -1.23, "RPBE": -1.14}, {"member": "SiHCl₂* → SiCl₂* + H*, at the two atoms of one dimer (Si–SiHCl₂ and Si–H)", "note": "Its own record lists a doubt.", "r²SCAN+rVV10": -0.89, "HSE06-D3(BJ)": -0.82, "rev-vdW-DF2": -0.77, "RPBE": -0.75}, {"member": "SiHCl₂* → SiHCl* + Cl*, at the two atoms of one dimer (Si–SiHCl₂ and Si–H)", "note": "Its own record lists a doubt.", "r²SCAN+rVV10": -0.81, "HSE06-D3(BJ)": -0.76, "rev-vdW-DF2": -0.7, "RPBE": -0.75}, {"member": "SiH₂CH₃* → SiH(CH₃)* + H*, at the two atoms of one dimer (Si–SiH₂CH₃ and Si–H)", "note": "Its own record lists a doubt. In one of its states a bare dimer is flat, and the methods disagree on what that costs.", "r²SCAN+rVV10": -0.88, "HSE06-D3(BJ)": -0.8, "rev-vdW-DF2": -0.73, "RPBE": -0.76}, {"member": "SiH₂CH₃* → SiH₂* + CH₃*, at the two atoms of one dimer (Si–SiH₂CH₃ and Si–H)", "note": "Its own record lists a doubt.", "r²SCAN+rVV10": -0.84, "HSE06-D3(BJ)": -0.79, "rev-vdW-DF2": -0.72, "RPBE": -0.68}, {"member": "SiH₃* → SiH₂* + H*, at the two atoms of one dimer (Si–SiH₃ and Si–H)", "note": "Its own record lists a doubt. In one of its states a bare dimer is flat, and the methods disagree on what that costs.", "r²SCAN+rVV10": -0.9, "HSE06-D3(BJ)": -0.84, "rev-vdW-DF2": -0.76, "RPBE": -0.67}, {"member": "Si₂H₅* → SiH(SiH₃)* + H*, at the two atoms of one dimer (Si–Si₂H₅ and Si–H)", "note": "Its own record lists a doubt. In one of its states a bare dimer is flat, and the methods disagree on what that costs.", "r²SCAN+rVV10": -0.76, "HSE06-D3(BJ)": -0.68, "rev-vdW-DF2": -0.64, "RPBE": -0.71}, {"member": "Si₂H₅* → SiH₂* + SiH₃*, at the two atoms of one dimer (Si–Si₂H₅ and Si–H)", "note": "Its own record lists a doubt.", "r²SCAN+rVV10": -0.88, "HSE06-D3(BJ)": -0.82, "rev-vdW-DF2": -0.78, "RPBE": -0.85}, {"member": "SnH₃* → SnH₂* + H*, at the two atoms of one dimer (Si–SnH₃ and Si–H)", "note": "Its own record lists a doubt.", "r²SCAN+rVV10": -1.43, "HSE06-D3(BJ)": -1.36, "rev-vdW-DF2": -1.27, "RPBE": -1.2}], "agreement": {"margin": 0.03, "all methods but RPBE": {"on_each_member's_sign": {"agree": 18, "disagree": 0, "too_close_to_tell": 1}, "on_each_pair's_order": {"agree": 144, "disagree": 1, "too_close_to_tell": 26}}, "all methods": {"on_each_member's_sign": {"agree": 18, "disagree": 1}, "on_each_pair's_order": {"agree": 122, "disagree": 10, "too_close_to_tell": 39}}, "HSE06-D3(BJ) against r²SCAN+rVV10": {"on_each_member's_sign": {"agree": 18, "disagree": 0, "too_close_to_tell": 1}, "on_each_pair's_order": {"agree": 149, "disagree": 0, "too_close_to_tell": 22}, "mean_difference": 0.0811, "mean_absolute_difference_as_percent_of_the_mean_size": 10.1, "mean_absolute_difference_in_changes_between_members_as_percent_of_their_mean_size": 7.8}, "rev-vdW-DF2 against r²SCAN+rVV10": {"on_each_member's_sign": {"agree": 19, "disagree": 0}, "on_each_pair's_order": {"agree": 147, "disagree": 0, "too_close_to_tell": 24}, "mean_difference": 0.112, "mean_absolute_difference_as_percent_of_the_mean_size": 13.9, "mean_absolute_difference_in_changes_between_members_as_percent_of_their_mean_size": 13.5}, "RPBE against r²SCAN+rVV10": {"on_each_member's_sign": {"agree": 18, "disagree": 1}, "on_each_pair's_order": {"agree": 129, "disagree": 7, "too_close_to_tell": 35}, "mean_difference": 0.147, "mean_absolute_difference_as_percent_of_the_mean_size": 19.2, "mean_absolute_difference_in_changes_between_members_as_percent_of_their_mean_size": 29.5}}}]}